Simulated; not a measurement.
{"formula": "Ta2Rh4Zn3", "space_group": "C2/m", "property": "orbital make-up of the electronic states", "method": {"name": "r²SCAN, with Löwdin's projections of the states", "program": "our DFT code", "known_error": "In our tests on 61 crystals, our DFT code and VASP agreed within 0.05 eV on a centre and 1 point on a share nine times in ten, but another choice of orbitals often changes a share by 10 to 60% of itself, and typically moves a centre by 0.1 eV, or by 0.3 for an early metal's d and 0.7 for a metal's p."}, "notes": ["Our DFT code projects the states on free atoms' orbitals, made orthogonal by Löwdin's method, and our own script averages over energy, so counts and shares are approximate.", "A shell's centre is the mean energy of the middle 80% of its filled states, over all its element's atoms, and its marks are the means around their 10% and 90% points. Its count includes its share of the bonds, so a formally empty shell has one too.", "In our tests against measurement (in arXiv:1505.05245 and arXiv:2007.11150), r²SCAN put the d states of Zn and Cd 1.6 to 3.2 eV too high.", "Energies are from the Fermi level, and states are counted down to −12 eV, or −17 for Ta 5d and Zn 3d. A shell may have gaps between its marks, so its centre is a mean and needn't be a level. Weight in a distant band can pull a mark far out, and the centre too.", "Densities of states are of both spins, and are converged to about 5%, except beside narrow peaks and in dips. Those at the Fermi level are averaged over about 0.1 eV, so beside a steep edge they take in its tail.", "The rest of the states lies in shells that aren't named, such as most elements' outer s, or in no orbital, as between the atoms. Most metals' empty p shells aren't projected on, so their neighbours' counts and shares take in part of that weight.", "These states are calculated without spin–orbit coupling, which would split Ta 5d."], "values": {"filled_shells": {"Ta 5d": {"electrons_per_atom": 4.0, "centre_eV": -3.23, "lower_mark_eV": -6.1, "upper_mark_eV": -0.8}, "Rh 4d": {"electrons_per_atom": 8.4, "centre_eV": -3.05, "lower_mark_eV": -5.1, "upper_mark_eV": -1.3}, "Zn 3d": {"electrons_per_atom": 9.9, "centre_eV": -7.5, "lower_mark_eV": -7.8, "upper_mark_eV": -6.8}}, "states_at_the_fermi_level_per_eV_per_atom": 0.35, "mean_states_per_eV_per_atom_in_ranges_from_the_fermi_level": {"−1.5 to 0 eV": 0.56, "−0.3 to 0 eV": 0.32, "0 to 0.3 eV": 0.34, "0 to 1.5 eV": 0.52}, "shares_at_the_fermi_level_percent": {"Rh 4d": 42, "Ta 5d": 31, "Zn 3d": 1, "the rest": 26}, "states_at_the_fermi_level_per_eV_per_atom_of_its_element": {"Ta 5d": 0.48, "Rh 4d": 0.33, "Zn 3d": 0.008}}, "structure": {"cell": {"a": 8.134, "b": 3.991, "c": 8.177, "beta": 101.04}, "sites": [["Ta", "4i", 0.3274, 0, 0.7809], ["Rh", "4i", 0.0126, 0, 0.3294], ["Rh", "4i", 0.337, 0, 0.1099], ["Zn", "2a", 0, 0, 0], ["Zn", "4i", 0.3429, 0, 0.4436]], "relaxed_in": "r²SCAN", "starting_structure": "a calculated one from the Alexandria database"}, "ground_state": {"method": "r²SCAN", "program": "our DFT code", "energy_above_hull_meV_per_atom": 61, "magnetic_order": "none"}, "notes_on_the_results": {"notes": ["Within 1.5 eV of the Fermi level the density of states, per eV and atom and averaged over about 0.1 eV, is highest (1.00) at the lower end of that range. Within 1.5 eV of the Fermi level it is lowest (0.20) at +0.55 eV."]}, "run_times": {"this_property": ["Our DFT code, r²SCAN single point with density of states (9 atoms, 500 k-points, 2,592-point k-mesh for the density of states): 44 s on 16 vCPUs (AMD EPYC)."]}}